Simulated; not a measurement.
{"step": "Ir(CO)2* → Ir(CO)* + CO*", "face": "Ir(211)", "about": "Part of a network of reactions for the thermal atomic layer deposition of Ir on itself. The slab was cut from the crystal at rev-vdW-DF2's lattice (a = 3.859 Å), and is 8.5 Å thick, with its lowest 50% of atoms held. It has (111) terraces three atoms wide, between (100) steps. In rev-vdW-DF2's tests of this slab with Cl, CO and an adatom, a finer k-mesh than the energies' moved an energy of adsorption by up to 0.008 eV (0.4%), a wider cell (where the site was the same) by 0.009 eV (0.5%), and more held layers by 0.02 eV (1.2%), where the percentages are of those energies' mean size.", "method": "Plane-wave PAW DFT in our DFT code. rev-vdW-DF2 made the structures and vibrations, from starts that learned potentials proposed, and r²SCAN+rVV10, optB88-vdW and RPBE are single points on those structures. optB88-vdW is close kin to rev-vdW-DF2, so their agreement shows little, and RPBE has no dispersion, so it binds large fragments too weakly. A star marks what is adsorbed. Each fragment is alone in its cell on a clean face, where a film that grows is crowded and rough. Energies are electronic, with no zero-point energy unless they say so. The slab is Ir72, with its lowest 36 atoms held, in a cell of 1.09 nm² by 25 Å, with a dipole correction. Its k-mesh is 2×2 shifted for structures and 3×3 shifted for energies, which are extrapolated from a Gaussian smearing of 0.2 eV. Each energy had a search for lower electronic states. rev-vdW-DF2's also tested for a magnet, and the other methods have spin only where it found one. Wavenumbers are with the slab held still, so by the reduced mass the stretch of a bond to one of its atoms is too low, by up to about half where that atom is much the lighter. Reactants and products are each at their lowest found, and apart, from runs that aren't among those timed here. Atoms count as bonded within 1.22 times the sum of their covalent radii plus 0.1 Å, and hollows of different stacking aren't told apart.", "search": "The learned potential PET-MAD began 18 scans and 40 guesses with the bonds half made, and refined the lowest, which it also tried at 24 other places. Another learned potential climbed from 32 copies of the lowest tops. DFT tried 2 of the lowest paths, and a lower one may exist. Moves between sites and conformers are taken to be faster than the step. One calculator jumped between all these structures, which is the likely cause of any warning on its trajectory's energy.", "known_errors": ["Against 15 barriers of small molecules on Ru, Rh, Ir and NiAl, derived from measurements (three are those of functionals that match molecular beams, one of them RPBE), the mean absolute error was 0.41 eV (46% of the mean size) in rev-vdW-DF2, 0.50 (55%) in r²SCAN+rVV10, 0.35 (39%) in optB88-vdW and 0.16 (18%) in RPBE. On average rev-vdW-DF2 put the 7 from the gas 0.56 eV (77%) too low, the 5 splittings on the surface 0.29 eV (31%) too low and the 3 recombinations 0.28 eV (22%) too high. In rev-vdW-DF2, 29 differences between them of over 0.2 eV (0.87 on average) were 58% off, and 86% had the right sign. So rev-vdW-DF2 missed our pass mark (0.2 eV and 25%, with differences under 50% off and 85% right in sign). RPBE met it. Trends between faces are barely tested. No measured case had a halogen, a precursor or a large ligand, or was on Mo or a silicide.", "In all 26 whole reactions that were checked against tabulated enthalpies (of metal halides, carbonyls and RuO₄), all four methods put the way from the gaseous precursor to the film too far uphill, by a mean 1.6 to 1.9 eV a molecule (47% to 57% of the mean size). Their spread doesn't show this error, and how it's shared among the steps is unknown.", "A random 162 steps were searched again on PET-MAD alone, about three times as hard and from another seed. In rev-vdW-DF2 its top was over 0.1 eV lower (about 14% of a typical barrier) in 24, and that much higher in 11. Only 10 of the lower ones were converged saddles that lead to the products, and those were at most 0.5 eV lower.", "As a test of the program alone, VASP made r²SCAN+rVV10 single points on the same structures for 1099 steps of smaller fragments without spin. Its barriers differed from our DFT code's by a mean 0.004 eV (0.6% of their mean size), and by at most 0.03."], "outcome": "The top is a saddle that was converged on DFT's forces, with a negative curvature along its mode. DFT relaxations from its two sides gave the structures before and after it. Those could stop at 0.05 eV/Å, so either may be a shelf and no true minimum.", "top_above_the_reactants_eV": {"rev-vdW-DF2": 0.08, "r²SCAN+rVV10": 0.05, "optB88-vdW": 0.06, "RPBE": 0.05, "range": "0.03 eV, of values near zero (0.03 eV without RPBE)"}, "reaction_energy_eV": {"rev-vdW-DF2": -0.34, "r²SCAN+rVV10": -0.41, "optB88-vdW": -0.35, "RPBE": -0.48, "range": "0.14 eV, 35% of their mean size (0.07 eV without RPBE)", "signs": "agree"}, "rates": {"about": "By transition-state theory, at kT/h over the highest in free energy of the top and the two sides, with no tunnelling, diffusion or count of equivalent paths. Where two fragments meet, a constant is per site, and is to be multiplied by both coverages. The adsorbate's atoms vibrate harmonically on a rigid slab, with imaginary modes and those under 50 cm⁻¹ raised to that, which understates the entropy of what is loosely bound.", "°C": [200, 300, 400], "forward": {"rev-vdW-DF2_zero_point_change_to_the_top_eV": -0.01, "rev-vdW-DF2_prefactor_over_the_top_at_300_°C_per_s": "5.9e+12", "log10_rate_constant_per_s": {"rev-vdW-DF2": [12.1, 12.2, 12.3], "r²SCAN+rVV10": [12.3, 12.4, 12.5], "optB88-vdW": [12.2, 12.3, 12.4], "RPBE": [12.4, 12.5, 12.5], "range": [0.3, 0.3, 0.2], "range_without_RPBE": [0.2, 0.2, 0.2]}}, "backward": {"rev-vdW-DF2_zero_point_change_to_the_top_eV": -0.02, "rev-vdW-DF2_prefactor_over_the_top_at_300_°C_per_s": "2.3e+12", "log10_rate_constant_per_s": {"rev-vdW-DF2": [8.2, 8.9, 9.4], "r²SCAN+rVV10": [7.6, 8.5, 9.1], "optB88-vdW": [8.1, 8.9, 9.4], "RPBE": [7.0, 7.9, 8.6], "range": [1.2, 1.0, 0.8], "range_without_RPBE": [0.6, 0.4, 0.3]}}}, "in_rev-vdW-DF2": {"apart": {"Ir(CO)2*": "Ir to 5 Ir; C to 1 Ir", "Ir(CO)*": "Ir to 5 Ir", "CO*": "C to 1 Ir"}, "along_the_path": {"before": {"eV_against_the_top_on_the_structures_mesh": -0.07, "parting_Ir1–C4_Å": 2.04, "bonded": "Ir to 5 Ir; C to 1 Ir"}, "top": {"eV_against_the_top_on_the_structures_mesh": 0.0, "parting_Ir1–C4_Å": 2.37, "bonded": "Ir to 5 Ir; C to 1 Ir"}, "after": {"eV_against_the_top_on_the_structures_mesh": -0.18, "parting_Ir1–C4_Å": 3.19, "bonded": "Ir to 5 Ir; C to 1 Ir"}}, "at_the_top": {"bonds_to_the_slab_Å": {"Ir1–Ir(s)": [2.62, 2.65, 2.71, 2.71, 2.73], "C4–Ir(s)": [1.91]}, "own_bonds_Å": {"Ir1–C2": 1.86, "C2–O3": 1.16, "Ir1–C4": 2.37, "C4–O5": 1.17}, "bader_charge_e": -0.16, "bader_charges_e": {"Ir1": 0.21, "C2": 0.94, "O3": -1.09, "C4": 0.85, "O5": -1.06}, "work_function_eV": {"clean": 5.53, "with_it": 5.9}, "d_band_centre_of_the_bonded_atoms_when_clean_eV": -2.1, "largest_move_of_a_slab_atom_Å": 0.15, "wavenumbers_cm-1": "175i 42 48 55 96 109 127 225 391 435 450 454 507 1887 1985", "structure_Å": "Ir1 0.00 0.00 0.85; C2 -0.63 0.99 2.28; O3 -1.03 1.63 3.16; C4 0.06 -2.10 1.95; O5 0.29 -2.19 3.09; Ir(s) 1.17 -0.84 -1.38; Ir(s) -0.99 0.93 -1.40; Ir(s) 1.47 1.73 -0.64; Ir(s) -2.43 -0.87 0.02; Ir(s) -0.27 -2.63 0.13"}}, "run_times": ["a search for a fragment's poses with the learned potential PET-MAD (77 atoms): 619 s on 16 vCPUs (Intel Xeon).", "a search for a step's saddles with the learned potential PET-MAD (77 atoms): 966 s on 16 vCPUs (AMD EPYC).", "rev-vdW-DF2 search for a saddle and its ends in our DFT code, with the learned potential PET-MAD choosing the steps, 2 runs (77 atoms): 390 to 603 s each on 16 vCPUs (AMD EPYC, Intel Xeon).", "rev-vdW-DF2 relaxation of a slab in our DFT code (72 atoms): 37 s on 16 vCPUs (AMD EPYC).", "rev-vdW-DF2 single point on a slab in our DFT code, with a search for lower electronic states, 3 runs (72 to 77 atoms): 23 to 485 s each on 16 vCPUs (AMD EPYC, Intel Xeon).", "r²SCAN+rVV10 single point on a slab in our DFT code, with a search for lower electronic states, 2 runs (72 to 77 atoms): 120 to 175 s each on 16 vCPUs (AMD EPYC).", "optB88-vdW single point on a slab in our DFT code, with a search for lower electronic states, 2 runs (72 to 77 atoms): 48 to 188 s each on 16 vCPUs (AMD EPYC, Intel Xeon).", "RPBE single point on a slab in our DFT code, with a search for lower electronic states, 2 runs (72 to 77 atoms): 37 to 54 s each on 16 vCPUs (AMD EPYC).", "searches for saddles and their ends with a learned potential, and not DFT (77 atoms): 45 s on one shared H100.", "rev-vdW-DF2 force constants of an adsorbate by finite differences in our DFT code (77 atoms): 1,506 s on 16 vCPUs (Intel Xeon)."]}